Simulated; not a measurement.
{"material": "amorphous Ta₉₅Al₅ oxide", "nominal_atomic_percent": {"Al": 1.45, "O": 71.01, "Ta": 27.54}, "how_its_cells_were_made": "The learned potential PET-MAD-S 1.6 cooled 6 melts of about 100 atoms (starting temperature 4200 to 4500 K) at 92 to 98 K/ps, with its pressure corrected to DFT's, to 45% of their starting temperature, and then to 300 K in a few ps. VASP, in r²SCAN+rVV10 without spin, then relaxed each glass's atoms and volume at 0 K. Springs kept the hot anions from pairing. So fast a quench leaves more disorder than a real glass has, and the composition may really crystallise or unmix.", "cell": "Number 4 of 6. One cell's values scatter about the glass's.", "atoms_in_the_cell": {"Al": 2, "O": 73, "Ta": 28}, "structure": {"method": "A learned potential's quench, last relaxed in r²SCAN+rVV10 by our DFT code.", "cubic_cell_side_angstrom": 11.156, "positions_angstrom": {"Al": [[9.72, 0.63, 2.05], [0.55, 7.98, 6.22]], "O": [[3.32, 10.38, 8.46], [0.87, 1.65, 10.4], [6.25, 3.83, 6.03], [0.71, 4.54, 2.32], [7.54, 0.41, 9.67], [5.36, 10.09, 9.9], [3.79, 4.67, 1.47], [2.78, 4.52, 7.84], [5.85, 3.5, 0.15], [6.29, 9.8, 3.9], [0.45, 6.03, 8.84], [1.47, 7.02, 1.05], [10.42, 10.83, 9.21], [8.16, 0.32, 1.3], [3.59, 7.79, 9.81], [5.42, 7.08, 4.32], [5.39, 0.93, 0.29], [8.56, 9.62, 8.18], [6.18, 1.23, 4.94], [11.0, 6.73, 3.91], [7.16, 5.99, 6.97], [8.05, 9.18, 11.01], [5.32, 5.87, 10.69], [4.21, 2.45, 6.3], [4.22, 8.1, 6.85], [10.67, 7.94, 10.6], [5.1, 2.07, 2.67], [2.02, 6.56, 6.41], [9.79, 8.75, 2.02], [9.07, 4.17, 6.29], [10.86, 4.4, 10.98], [9.27, 7.34, 8.4], [2.77, 6.07, 3.82], [3.51, 0.06, 5.24], [4.43, 1.55, 8.59], [9.54, 4.35, 3.41], [2.41, 2.56, 1.88], [8.22, 6.2, 4.63], [8.18, 4.31, 0.83], [0.16, 0.14, 1.47], [10.43, 9.11, 5.54], [2.28, 5.43, 10.56], [0.48, 4.35, 5.48], [0.54, 8.69, 7.86], [10.04, 6.33, 1.26], [8.27, 4.37, 9.18], [10.44, 0.8, 6.95], [6.1, 4.34, 3.73], [4.23, 7.48, 1.62], [0.46, 3.42, 8.04], [4.51, 5.58, 6.07], [9.58, 2.02, 8.98], [7.51, 1.97, 7.52], [2.76, 0.07, 2.42], [7.85, 6.54, 10.73], [9.48, 0.29, 3.73], [2.59, 10.8, 10.99], [3.31, 2.07, 10.84], [3.38, 3.41, 4.19], [10.01, 2.31, 1.65], [7.14, 7.54, 2.15], [0.9, 0.06, 4.71], [6.24, 7.98, 8.77], [5.76, 9.71, 1.34], [1.97, 8.66, 5.33], [5.83, 4.25, 8.58], [3.83, 8.83, 3.86], [1.85, 1.09, 7.53], [1.22, 9.08, 2.91], [10.69, 6.47, 6.44], [8.31, 11.11, 6.15], [7.2, 8.71, 6.06], [5.38, 10.59, 7.01]], "Ta": [[3.42, 7.3, 5.22], [6.5, 5.7, 5.04], [4.45, 2.74, 1.03], [10.3, 10.93, 5.31], [6.95, 10.78, 0.14], [4.52, 8.81, 8.56], [0.25, 1.67, 8.65], [7.69, 3.8, 7.48], [4.48, 4.12, 7.29], [6.59, 10.58, 5.56], [7.05, 4.84, 10.55], [0.46, 6.06, 10.71], [2.46, 4.42, 2.88], [5.21, 2.77, 4.43], [1.69, 0.97, 0.91], [10.04, 5.31, 4.95], [3.71, 6.48, 0.11], [8.69, 0.49, 8.17], [0.97, 5.11, 7.23], [7.65, 7.78, 7.59], [9.95, 4.11, 1.56], [3.58, 0.66, 7.04], [5.5, 8.5, 2.69], [10.3, 8.91, 9.0], [4.08, 0.39, 10.06], [8.54, 7.71, 0.92], [0.17, 7.69, 2.35], [2.39, 10.26, 3.94]]}}, "density": {"method": "The volume that VASP's r²SCAN+rVV10 gave after the learned potential's quench.", "known_error": "It was 4% from the measured density (root mean square) in 45 oxide glasses and dense films.", "g_per_cm3": 7.52}, "thermal_conductivity": {"method": "Calculated by the harmonic theory of Allen and Feldman, in r²SCAN+rVV10 without spin, by our plane-wave PAW DFT code. That relaxed the cell's atoms again at its volume, to 0.003 eV/Å, and found its force constants by perturbation theory, at 500 eV and Γ. They were interpolated to 4×4×4 wavevectors, with the long-ranged forces of the Born charges. A mode's diffusivity sums its couplings to the others by the heat flux, and we gave that sum's delta function a Gaussian's standard deviation of 1.1 meV, which is four spacings of the lower half of the modes. The modes have Bose–Einstein statistics, and the structure is frozen at every temperature. Anharmonicity, the long free paths of sound waves, any electrons' heat and a film's interfaces are left out.", "known_error": "It usually reads low, and it failed its check on films. For about 55 bulk oxide glasses at room temperature, it gave a median 0.8 of the measured value, and 0.65 to 1.1 for eight in ten. About a quarter of those were measured as diffusivities, which we multiplied by our own heat capacities. For 19 oxide and nitride films the median was 0.8 too, but that range was 0.5 to 1.6, and it predicted the changes between one laboratory's films no better than assuming none. In–Zn and In–Ga–Zn oxides read 0.45 to 0.75, and no oxide of Hf or Zr could be checked. Other temperatures are nearly unchecked, and the cold values can be much lower still, as Si₃N₄'s was at 100 K.", "at_300_k_w_per_m_k": 0.715, "along_x_y_and_z_at_300_k_w_per_m_k": [0.667, 0.693, 0.785], "by_temperature_w_per_m_k": {"100 K": 0.383, "150 K": 0.511, "200 K": 0.6, "250 K": 0.666, "300 K": 0.715, "400 K": 0.78, "500 K": 0.819, "600 K": 0.843}}, "dielectric_response": {"method": "Perturbation theory in r²SCAN+rVV10 by our DFT code, on a shifted 2×2×2 mesh, with the ions' part from the harmonic modes at Γ. One soft mode can dominate that part in a cell.", "known_error": "These weren't themselves checked against measurements. In 356 oxide cells both constants were a median 2% above those of a method in VASP, whose static constant erred by about 25% against measured oxides. That one was 1.6 to 1.8 times too high for five of nine films with much La or Zr, and only 0.4 to 0.6 of the four highest measured constants, those of Nb₂O₅, SrTa₂O₆, LaLuO₃ and a bismuth borate.", "electronic_dielectric_constant": 4.33, "static_dielectric_constant": 20.0, "mean_born_charges_e": {"Al": 3.48, "O": -2.5, "Ta": 6.26}}, "run_times": ["r²SCAN+rVV10 relaxation, perturbation theory with a field and Allen–Feldman sums in our DFT code (103 atoms): 1,028 s on 16 vCPUs (AMD EPYC)."]}